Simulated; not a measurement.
{"material": "Al0.75Sc0.25N with Zr on 6.25% of the cation sites and compensating vacancies on 2.08% of the cation sites, as a (0001) film at -3% biaxial strain", "series": ["Al0.75Sc0.25N with 3 X on cation sites and 1 cation vacancy, in a cell of 48 formula units, as a film at -3% strain: the element X changes", "Al0.75Sc0.25N with 3 Zr on cation sites and 1 cation vacancy, in a cell of 48 formula units, as a film: the strain changes"], "method": "Plane-wave PAW DFT in our DFT code, with static nuclei, in a neutral periodic cell of 48 formula units, Al32Sc12Zr3N48. Structures were searched with the learned potential PET-MAD, which also proposed the steps, and relaxed on r²SCAN+rVV10's forces at the k-point (¼, ¼, ¼). Values in r²SCAN, PBEsol and LDA are each relaxed again in that functional, on its own lattice, and HSE06's are single points on the r²SCAN+rVV10 structures. Energies, gaps and charges are taken on four k-points that include Γ, after a search for lower electronic states, which also tries spin in the main method, and in the others if the gap is narrow. A gap is between the last filled and the first empty level there, a defect's included. The smooth cutoff is centred at 570 eV, or 510 eV in HSE06. The film is a bulk cell with no surfaces, whose plane is held at this strain from the same composition's stress-free wurtzite phase (positive is tensile). Its height is free. The cations are in one fixed quasi-random arrangement. Coordinations are Hoppe's effective ones, with their weighted bond lengths. The dopants' and vacancies' sites aren't searched again in the reversed state, so it can differ in energy. Uniform reversal is a climbing elastic band on which the columns of atoms along c are held in step. The atoms are otherwise free. A barrier is its top over the starting state. That top wasn't tested for a second unstable direction, so a lower way may lie beside it. The polarisation is half the charge that a reversal moves along c, by Berry phases. Those phases, and the images' and the reversed state's energies, are at (¼, ¼, ¼). The steepest slope is the field along c at which the band's own path would run downhill throughout. Nothing is relaxed in a field, so it only estimates the intrinsic coercive field. Real films switch by nuclei and moving walls, at lower fields. The free path holds no atoms, and its barrier depends on the cell's size. It was searched with PET-MAD, on which its way between the saddles rests. The other methods have only the saddle that is highest in the main one.", "known_errors": ["The checks against measurements give mean differences, for r²SCAN+rVV10 unless another method is named. Our marks were set beforehand. A value's is in brackets, and changes between compositions or stresses have to be within 50% of their size, with 80% going the right way.", "The polarisation, against the remanent one of AlScN, AlBN, AlYN, AlGdN, GaScN and ZnMgO films: 7% off on 15 values (mark 10%); the changes are 37% off; 6 of 6 go the right way. This met our marks.", "The steepest slope of a uniform reversal's energy against its polarisation, in stress-free cells, against alloy films' coercive fields: 4.0 times as large on 9 values (mark 50%). This missed our marks. In clamped AlScN it's 6 times. Films switch by nuclei and moving walls.", "That slope's relative changes, against those of coercive fields: the changes are 39% off; 12 of 14 go the right way. This met our marks.", "Barriers have no measured values. Other dopants weren't checked, nor the effects of vacancies.", "VASP's r²SCAN+rVV10 differs by 1% on 6 barriers (of 228 meV per formula unit on average).", "In undoped crystals, on 24 barriers (of 409 meV per formula unit on average), the differences from the RPA are 3% for r²SCAN+rVV10, 4% for r²SCAN, 8% for PBEsol, 4% for LDA and 2% for HSE06.", "The free path is searched twice, the second time harder, and the lower sound one is kept. ", "Our DFT code warns that the Berry phases' mesh is coarse, but 2×2×4 k-points changed 7 polarisations by 0.2% at most.", "Another quasi-random arrangement of the dopants changed 12 uniform barriers by 4% on average, and 19 meV per formula unit at most."], "starting_state": {"r²SCAN+rVV10": {"a_A": 3.177, "c_A": 5.098, "c_over_a": 1.604, "mean_u": 0.3888, "least_and_most_buckling_of_a_column_A": [0.08, 0.69], "volume_per_cation_site_A3": 22.29, "by_element": {"Al": {"coordination": 4.0, "bond_A": 1.881, "bader_charge_e": 2.5}, "Sc": {"coordination": 3.9, "bond_A": 2.056, "bader_charge_e": 1.87}, "Zr": {"coordination": 4.4, "bond_A": 2.084, "bader_charge_e": 2.31}, "N": {"coordination": 3.7, "bond_A": 1.919, "bader_charge_e": -2.28}}, "mean_stress_in_the_plane_GPa": -10.2}, "gap_eV": {"r²SCAN+rVV10": 2.63, "HSE06": 3.43}}, "uniform_reversal": {"by the layered hexagonal structure": {"motion": "Each buckled layer flattens, and buckles the other way.", "barrier_meV_per_formula_unit": {"r²SCAN+rVV10": 391.1, "r²SCAN": 395.7, "PBEsol": 344.4, "LDA": 347.6, "HSE06": 384.1}, "polarisation_uC_per_cm2": {"r²SCAN+rVV10": 121.1, "r²SCAN": 121.2, "PBEsol": 120.0, "LDA": 121.2}, "steepest_slope_as_a_field_there_and_back_MV_per_cm": {"r²SCAN+rVV10": [32.2, 32.0], "r²SCAN": [32.8, 32.6], "PBEsol": [28.2, 28.3], "LDA": [29.1, 29.0]}, "reversed_state's_energy_meV_per_formula_unit": {"r²SCAN+rVV10": 9.5, "r²SCAN": 8.9, "PBEsol": 8.0, "LDA": 9.0}, "r²SCAN+rVV10": {"anions'_mean_travel_against_the_cations_A": 1.152, "effective_charge_of_an_anion_over_that_travel_e": -2.92, "images": {"charge_switched_uC_per_cm2": [0.0, 3.9, 11.8, 28.6, 55.3, 87.3, 121.8, 156.0, 187.2, 212.9, 230.0, 238.6, 242.2], "energy_meV_per_formula_unit": [0.0, 8.0, 38.1, 106.3, 224.2, 342.1, 390.7, 343.3, 229.9, 117.0, 48.3, 17.2, 9.5], "largest_force_left_eV_per_A": 0.08}}, "top": {"r²SCAN+rVV10": {"a_A": 3.177, "c_A": 4.716, "c_over_a": 1.484, "mean_u": 0.5011, "least_and_most_buckling_of_a_column_A": [-0.02, 0.02], "volume_per_cation_site_A3": 20.62, "by_element": {"Al": {"coordination": 3.2, "bond_A": 1.795, "bader_charge_e": 2.51}, "Sc": {"coordination": 3.9, "bond_A": 2.007, "bader_charge_e": 1.85}, "Zr": {"coordination": 4.2, "bond_A": 2.018, "bader_charge_e": 2.3}, "N": {"coordination": 3.1, "bond_A": 1.843, "bader_charge_e": -2.28}}, "mean_stress_in_the_plane_GPa": -37.8}, "gap_eV": {"r²SCAN+rVV10": 2.14, "HSE06": 2.89}}}}, "lowest_free_path_found": {"search": "PET-MAD relaxed 10 paths, towards 1 reversed state. The one that was kept, by its r²SCAN+rVV10 top, began as the route by the layered hexagonal structure, taken by single columns. It has 19 high summits in PET-MAD, of which r²SCAN+rVV10 refined 1.", "barrier_meV_per_formula_unit": {"r²SCAN+rVV10": 75.7, "r²SCAN": 71.5, "PBEsol": 72.4, "LDA": 76.4, "HSE06": 70.5}, "r²SCAN+rVV10": {"barrier_eV_per_cell": 3.63, "barrier_over_the_lowest_uniform_one": 0.19, "columns_at_the_top": {"under a fifth of the way": 10, "on their way": 1, "over four fifths of the way": 13}}, "top": {"r²SCAN+rVV10": {"a_A": 3.177, "c_A": 5.213, "c_over_a": 1.641, "mean_u": 0.509, "least_and_most_buckling_of_a_column_A": [-0.74, 0.71], "volume_per_cation_site_A3": 22.79, "by_element": {"Al": {"coordination": 3.9, "bond_A": 1.878, "bader_charge_e": 2.5}, "Sc": {"coordination": 3.9, "bond_A": 2.05, "bader_charge_e": 1.87}, "Zr": {"coordination": 4.4, "bond_A": 2.089, "bader_charge_e": 2.33}, "N": {"coordination": 3.7, "bond_A": 1.916, "bader_charge_e": -2.28}}, "mean_stress_in_the_plane_GPa": -9.4}, "gap_eV": {"r²SCAN+rVV10": 2.75, "HSE06": 3.56}}}, "changes": {"from": "Al0.75Sc0.25N with Zr on 6.25% of the cation sites and compensating vacancies on 2.08% of the cation sites, as a (0001) film at 0% biaxial strain", "the barrier to uniform reversal by the layered hexagonal structure, in meV per formula unit": {"r²SCAN+rVV10": 188.6, "r²SCAN": 184.5, "PBEsol": 184.3, "LDA": 190.8, "HSE06": 185.2, "methods_agree_on_the_sign": "yes"}, "the barrier on the lowest free path found, in meV per formula unit": {"r²SCAN+rVV10": 18.6, "r²SCAN": 15.4, "PBEsol": 20.1, "LDA": 23.0, "HSE06": 16.3, "methods_agree_on_the_sign": "yes"}, "the polarisation that reverses by the layered hexagonal structure, in μC/cm²": {"r²SCAN+rVV10": 19.5, "r²SCAN": 18.8, "PBEsol": 20.9, "LDA": 21.8, "methods_agree_on_the_sign": "yes"}}, "r²SCAN+rVV10_structure_at_the_top_by_the_layered_hexagonal_structure": {"cell_A": [[9.532, 0.0, 0.0], [0.0, 11.007, 0.0], [0.0, 0.0, 9.432]], "fractional_positions": {"Al": "0.9986 0.0080 0.9795; 0.1542 0.2599 0.9640; 0.0034 0.1628 0.2377; 0.1732 0.4069 0.2420; 0.9961 0.9977 0.4642; 0.1593 0.2500 0.4745; 0.9960 0.1600 0.7052; 0.1670 0.4190 0.6948; 0.0041 0.4927 0.9833; 0.1656 0.9271 0.2212; 0.9989 0.5005 0.4594; 0.1602 0.7522 0.4754; 0.9945 0.6706 0.7199; 0.1618 0.9218 0.7216; 0.3330 0.1752 0.2187; 0.5103 0.4078 0.2480; 0.5098 0.2434 0.4706; 0.3301 0.4936 0.9690; 0.4942 0.7475 0.9544; 0.4954 0.9203 0.2209; 0.4963 0.7557 0.4937; 0.4981 0.9181 0.7242; 0.8423 0.2424 0.9881; 0.6646 0.1581 0.2080; 0.6676 0.9969 0.4730; 0.8294 0.2384 0.4602; 0.6718 0.1533 0.7381; 0.8316 0.7537 0.9510; 0.8305 0.9230 0.2330; 0.8313 0.7538 0.4922; 0.6692 0.6731 0.6931; 0.8375 0.9207 0.7117", "Sc": "0.1557 0.7527 0.9630; 0.3275 0.0110 0.9710; 0.5067 0.2582 0.9695; 0.3309 0.0037 0.4706; 0.3292 0.1805 0.7193; 0.5288 0.4204 0.6784; 0.3327 0.6630 0.2152; 0.3427 0.4956 0.4632; 0.3267 0.6617 0.7213; 0.6718 0.9827 0.9742; 0.8285 0.4073 0.2454; 0.6554 0.6615 0.2728", "Zr": "0.9896 0.6721 0.2221; 0.8468 0.4097 0.7008; 0.6766 0.5138 0.9743", "N": "0.9968 0.0002 0.2302; 0.1650 0.2455 0.2316; 0.9993 0.1610 0.4662; 0.1569 0.4133 0.4661; 0.0008 0.0005 0.7140; 0.1396 0.2607 0.7087; 0.0041 0.1670 0.9775; 0.1665 0.4201 0.9720; 0.0134 0.4913 0.2288; 0.1635 0.7658 0.2118; 0.9961 0.6674 0.4655; 0.1532 0.9118 0.4634; 0.0184 0.5132 0.7155; 0.1489 0.7602 0.7296; 0.9766 0.6533 0.9778; 0.1548 0.9263 0.9804; 0.3331 0.0101 0.2242; 0.5036 0.2448 0.2135; 0.3332 0.1847 0.4814; 0.5230 0.4050 0.4612; 0.3293 0.9959 0.7203; 0.5218 0.2457 0.7267; 0.3188 0.1884 0.9591; 0.4966 0.4310 0.9688; 0.3403 0.4808 0.2305; 0.4939 0.7622 0.2290; 0.3276 0.6793 0.4752; 0.5080 0.9166 0.4818; 0.3359 0.4837 0.7039; 0.5051 0.7537 0.7198; 0.3360 0.6572 0.9647; 0.4871 0.9061 0.9646; 0.6626 0.9956 0.2185; 0.8322 0.2293 0.2298; 0.6671 0.1569 0.4671; 0.8469 0.4036 0.4759; 0.6679 0.9914 0.7296; 0.8315 0.2293 0.7189; 0.6829 0.1613 0.9798; 0.8514 0.4021 0.9737; 0.6600 0.4949 0.1969; 0.8184 0.7641 0.2311; 0.6637 0.6766 0.4908; 0.8325 0.9184 0.4778; 0.6904 0.5194 0.7475; 0.8353 0.7555 0.7127; 0.6649 0.6935 0.9703; 0.8567 0.9093 0.9680"}}, "run_times": ["one route's r²SCAN+rVV10 relaxations and elastic bands in our DFT code, with starts and steps from PET-MAD (95 atoms): 1,014 s on 8 vCPUs (AMD EPYC 9755).", "a search for paths with PET-MAD, and its r²SCAN+rVV10 saddles in our DFT code, 2 runs (95 atoms): 2,343 to 7,664 s each on 16 vCPUs (Intel Xeon Platinum 8259CL, Intel Xeon Platinum 8488C).", "r²SCAN+rVV10 single points in our DFT code, with a search for lower electronic states and Bader charges (95 atoms): 541 s on 8 vCPUs (AMD EPYC 9755).", "the phases, bands and saddle relaxed again in r²SCAN, in our DFT code, with steps from PET-MAD (95 atoms): 564 s on 8 vCPUs (AMD EPYC 9755).", "r²SCAN single points in our DFT code, with a search for lower electronic states (95 atoms): 254 s on 8 vCPUs (AMD EPYC 9755).", "the phases, bands and saddle relaxed again in PBEsol, in our DFT code, with steps from PET-MAD (95 atoms): 482 s on 8 vCPUs (AMD EPYC 9755).", "PBEsol single points in our DFT code, with a search for lower electronic states (95 atoms): 48 s on 8 vCPUs (AMD EPYC 9755).", "the phases, bands and saddle relaxed again in LDA, in our DFT code, with steps from PET-MAD (95 atoms): 736 s on 8 vCPUs (AMD EPYC 9755).", "LDA single points in our DFT code, with a search for lower electronic states (95 atoms): 69 s on 8 vCPUs (AMD EPYC 9755).", "HSE06 single points in our DFT code, with a search for lower electronic states (95 atoms): 27 s on one H100.", "r²SCAN+rVV10 single points in our DFT code, with a search for lower electronic states and Berry phases (95 atoms): 452 s on 8 vCPUs (AMD EPYC 9755).", "r²SCAN single points in our DFT code, with a search for lower electronic states and Berry phases (95 atoms): 411 s on 8 vCPUs (AMD EPYC 9755).", "PBEsol single points in our DFT code, with a search for lower electronic states and Berry phases (95 atoms): 141 s on 8 vCPUs (Intel Xeon 6975P-C).", "LDA single points in our DFT code, with a search for lower electronic states and Berry phases (95 atoms): 93 s on 8 vCPUs (AMD EPYC 9755)."]}